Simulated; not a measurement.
{"formula": "CaV4O9", "space_group": "P4/n", "property": "Raman spectrum", "method": {"name": "harmonic modes at Γ, from force constants by displacements in r²SCAN+U", "program": "The DFT code, with our own scripts for the modes and their symmetries", "known_error": "In our tests on 11 magnets with a gap, ten of them with a U, half of 62 measured Raman lines were met within 1.2%, and nine in ten within 3.8%."}, "notes": ["Only a few kinds of bond are examined in naming a mode's motion, so it may also stretch others.", "At third order the DFT code takes a magnet only in a GGA without a U, whose gap is usually far too narrow, and the response may then be several times too large.", "Scattering by magnons is left out.", "The remaining notes are on the crystal's structure and ground state.", "r²SCAN+U can choose the wrong magnetic order, or give one to a crystal that really has none.", "A U can give moments to a compound with one d electron that really has none, as it does the metal SrVO₃, and VO₂, whose ions really pair."], "caution": "The crystal's structure or ground state is in some doubt; see the notes after the results.", "values": {"lines_allowed_by_symmetry": 31, "strongest_line_cm-1": null, "strongest_line_percent_of_area": null, "strongest_line_efficiency_1e-9_per_cm_per_sr": null, "total_efficiency_1e-9_per_cm_per_sr": null, "lines": [{"frequency_cm-1": 129, "symmetry": "Eg", "kinetic_energy_and_motion": "O 47%, V 31%, Ca 22%"}, {"frequency_cm-1": 132, "symmetry": "Ag", "kinetic_energy_and_motion": "V 41%, O 38%, Ca 21%"}, {"frequency_cm-1": 139, "symmetry": "Bg", "kinetic_energy_and_motion": "O 57%, V 43%"}, {"frequency_cm-1": 177, "symmetry": "Bg", "kinetic_energy_and_motion": "O 62%, V 38%"}, {"frequency_cm-1": 187, "symmetry": "Eg", "kinetic_energy_and_motion": "V 44%, O 38%, Ca 18%"}, {"frequency_cm-1": 197, "symmetry": "Ag", "kinetic_energy_and_motion": "O 49%, Ca 38%"}, {"frequency_cm-1": 220, "symmetry": "Ag", "kinetic_energy_and_motion": "O 64%, Ca 25%"}, {"frequency_cm-1": 230, "symmetry": "Eg", "kinetic_energy_and_motion": "O 63%, Ca 23%"}, {"frequency_cm-1": 255, "symmetry": "Eg", "kinetic_energy_and_motion": "V 40%, O 31%, Ca 29%"}, {"frequency_cm-1": 259, "symmetry": "Bg", "kinetic_energy_and_motion": "O 72%, V 28%"}, {"frequency_cm-1": 276, "symmetry": "Ag", "kinetic_energy_and_motion": "O 47%, V 38%, Ca 15%"}, {"frequency_cm-1": 286, "symmetry": "Bg", "kinetic_energy_and_motion": "O 62%, V 38%"}, {"frequency_cm-1": 289, "symmetry": "Eg", "kinetic_energy_and_motion": "O 73%, V 24%"}, {"frequency_cm-1": 328, "symmetry": "Ag", "kinetic_energy_and_motion": "V 60%, O 40%"}, {"frequency_cm-1": 344, "symmetry": "Eg", "kinetic_energy_and_motion": "V 51%, O 46%"}, {"frequency_cm-1": 346, "symmetry": "Bg", "kinetic_energy_and_motion": "O 86%"}, {"frequency_cm-1": 377, "symmetry": "Bg", "kinetic_energy_and_motion": "O 80%, V 20%"}, {"frequency_cm-1": 385, "symmetry": "Ag", "kinetic_energy_and_motion": "O 53%, V 47%"}, {"frequency_cm-1": 419, "symmetry": "Eg", "kinetic_energy_and_motion": "O 71%, V 28%"}, {"frequency_cm-1": 426, "symmetry": "Ag", "kinetic_energy_and_motion": "V 53%, O 47%"}, {"frequency_cm-1": 447, "symmetry": "Bg", "kinetic_energy_and_motion": "V 52%, O 48%"}, {"frequency_cm-1": 489, "symmetry": "Eg", "kinetic_energy_and_motion": "O 77%, V 23%"}, {"frequency_cm-1": 504, "symmetry": "Bg", "kinetic_energy_and_motion": "O 63%, V 37%"}, {"frequency_cm-1": 533, "symmetry": "Ag", "kinetic_energy_and_motion": "O 99%"}, {"frequency_cm-1": 564, "symmetry": "Eg", "kinetic_energy_and_motion": "O 92%"}, {"frequency_cm-1": 598, "symmetry": "Ag", "kinetic_energy_and_motion": "O 89%"}, {"frequency_cm-1": 688, "symmetry": "Bg", "kinetic_energy_and_motion": "O 93%"}, {"frequency_cm-1": 701, "symmetry": "Eg", "kinetic_energy_and_motion": "O 85%"}, {"frequency_cm-1": 970, "symmetry": "Bg", "kinetic_energy_and_motion": "O 76%, V 24%; stretches V–O"}, {"frequency_cm-1": 989, "symmetry": "Eg", "kinetic_energy_and_motion": "O 75%, V 24%; stretches V–O"}, {"frequency_cm-1": 1024, "symmetry": "Ag", "kinetic_energy_and_motion": "O 74%, V 26%; stretches V–O"}], "optical_modes_by_where_symmetry_allows_them": {"Raman": "10Ag + 10Bg + 11Eg", "infrared": "10Au + 10Eu", "neither Raman nor infrared": "9Bu"}}, "structure": {"origin_choice": 2, "cell": {"a": 8.302, "c": 5.012}, "sites": [["Ca", "2c", 0.25, 0.25, 0.3363], ["V", "8g", 0.0366, 0.6589, 0.1304], ["O", "2a", 0.25, 0.75, 0], ["O", "8g", 0.0005, 0.3225, 0.5557], ["O", "8g", 0.0435, 0.1431, 0.0338]], "relaxed_in": "r²SCAN+U (U = 1 eV on V)", "starting_structure": "a measured one from the Crystallography Open Database"}, "ground_state": {"method": "r²SCAN+U", "program": "dft", "energy_above_hull_meV_per_atom": 8, "magnetic_order": "antiferromagnetic", "kind_of_order_is_decided_in_this_method": false}, "notes_on_the_results": {"notes": ["The run for the Raman lines' strengths gave no result.", "A separate calculation of its harmonic spectrum, by frozen waves, found no imaginary mode at its own wavevectors.", "The remaining notes are on the crystal's structure and ground state.", "Learned potentials relaxed some other structures of this formula and put them higher, and DFT didn't calculate them, so one may still be lower.", "The magnetic order is undecided, since the lowest states are too close to rank with confidence."]}, "run_times": {"this_property": ["r²SCAN+U finite-difference Γ-point phonons with their ground state (56 atoms, 36 k-points, spin-polarised): 2.1 h on 16 vCPUs (AMD EPYC).", "PBEsol single point (56 atoms, 3×3×3 k-mesh, spin-polarised): 10 s on 16 vCPUs (AMD EPYC).", "PBEsol DFPT Raman tensors and χ⁽²⁾ with their ground state, stopped by an error (56 atoms, 3×3×3 k-mesh, spin-polarised): 19 min on 16 vCPUs (AMD EPYC).", "Together these used 39 vCPU-hours."]}}